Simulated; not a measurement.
{"formula": "Pb2Bi2Te5", "space_group": "P-3m1", "property": "Bader charges", "method": {"name": "r²SCAN+rVV10, with Bader's analysis of the density", "program": "our DFT code", "known_error": "In our tests on over 100 crystals, our DFT code's and VASP's mean charges of an element differed by 0.01 e in the median, and by about 0.3 e at most, in perchlorates, where our DFT code's match a calculation with all the electrons."}, "notes": ["Sites are numbered by element in the order of the structure's list, and are given only where an element's atoms differ by 0.05 e or more.", "A Bader charge is not an oxidation state: in a salt it's usually smaller, and in an alloy it also counts how the atoms share the space.", "Our own script averages the atoms' charges, and gives any maximum of the density on a bond between two like atoms of a non-metal or metalloid to those atoms.", "Electrons between the atoms, as in an electride, count as an atom's unless the density has a maximum there.", "The values leave out spin–orbit coupling."], "caution": "The crystal's structure or ground state is in some doubt; see the notes after the results.", "values": {"mean_charges_e": {"Pb": 0.57, "Bi": 0.74, "Te": -0.52}, "charges_of_unlike_sites_e": {"Te1": -0.65, "Te2": -0.47, "Te3": -0.51}, "mean_basin_volumes_Å3": {"Pb": 30.5, "Bi": 27.7, "Te": 40.1}}, "structure": {"cell": {"a": 4.455, "c": 18.454}, "sites": [["Pb", "2c", 0, 0, 0.3368], ["Bi", "2d", "1/3", "2/3", 0.1081], ["Te", "1a", 0, 0, 0], ["Te", "2d", "1/3", "2/3", 0.4227], ["Te", "2d", "1/3", "2/3", 0.8005]], "relaxed_in": "r²SCAN+rVV10", "starting_structure": "a calculated one from the Materials Project"}, "ground_state": {"method": "r²SCAN+rVV10", "program": "our DFT code", "energy_above_hull_meV_per_atom": 68, "magnetic_order": "none"}, "notes_on_the_results": {"notes": ["The remaining notes are on the crystal's structure and ground state.", "Another structure of this formula, one from Alexandria in space group P-3m1 too but with its atoms arranged differently, lies 60 meV per atom below the crystal.", "The ground state's bands, in r²SCAN+rVV10, touch or overlap only slightly, and that functional can close a real gap.", "Spin–orbit coupling takes the ground state's density of states at the Fermi level from 0.07 to 0.04 per eV per atom."]}, "run_times": {"this_property": ["Our DFT code, r²SCAN+rVV10 single point with Bader charges (9 atoms, 162 k-points): 28 s on 4 vCPUs (AMD EPYC)."]}}